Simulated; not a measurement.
{"property": "XPS core-level shifts at a defect", "host": "β-Si₃N₄", "formula": "Si3N4", "space_group": "P6_3/m", "defect": "C on a site of Si next to Ge on a site of Si", "symbol": "C_Si–Ge_Si(-2)", "charge": -2, "series": ["Core-level shifts of C in β-Si₃N₄", "Core-level shifts of Ge in β-Si₃N₄", "Core-level shifts of the host's atoms around a guest on a site of Si next to Ge on a site of Si in β-Si₃N₄"], "method": "Every value is calculated by DFT, and not measured, in the plane-wave PAW program VASP 6.6.1. The cell has 168 sites, on a lattice from r²SCAN in our DFT code, with one mean-value k-point, a cutoff of 410 eV, a finer grid for the density than usual and the PAW files C, Ge_d_GW, N and Si_GW. The start is the lowest state of this charge in an earlier search of many sites, shapes and spins, in r²SCAN and HSE06. Its relaxation is in the meta-GGA r²SCAN, as a closed shell. That state's bonds, charges and core levels are used to choose at most three atoms, within 5.5 Å of the defect. On that structure, r²SCAN, the screened hybrid HSE06 and the GGA PBEsol give each one's binding energy as the difference of two total energies (ΔSCF), without and with a whole core hole. Its electron leaves the cell, the valence electrons relax, and the atoms and the other core electrons are held. The hole has no spin, and there is no spin–orbit coupling. Such an energy holds a constant of the PAW file, so only its shift is given, from a reference in the same supercell. Our own code aligns each cell with the perfect one by its far atoms' core levels, and takes out the potential of a charged defect's images, as Kumagai and Oba's point charges (Phys. Rev. B 89, 195205) in the crystal's calculated static permittivity. Bader charges are from critic2, with the smooth valence density summed in the whole density's basins, so they can differ from all-electron ones. The warm-ups start from neutral atoms' density, which in a charged cell draws a harmless warning from VASP's mixer (BRMIX).", "definitions": "A positive shift is to a higher binding energy. It's that between two peaks of one sample, with one Fermi level, in the limit of few defects. A defect that moves the Fermi level also moves all the peaks together, which isn't counted. A charged defect's own potential is counted, with no screening by free carriers or by a nearby defect of the other sign. The initial-state part is from the Kohn–Sham core level in the ground state, and the screening part is the rest, which is negative where the electrons screen the hole better than at the reference. The final state is the one that an SCF with a closed shell reached, and there are no satellites, widths or intensities. Few atoms lie beside a dilute defect, so a shift doesn't show that its peak could be seen. A small v is a vacancy.", "lab_check": "This method missed its lab check, whose mark was a mean miss of 25%. On 36 shifts of a host's atom with one or two known bonds changed, r²SCAN's mean miss was 0.63 eV, or 56% of the measured shifts' mean size (59% in HSE06 and 52% in PBEsol). Of the 34 that were measured at 0.3 eV or more, it gave 33 the right sign and 1 almost no shift, but it gave the smaller shift of Si–H in silicon the wrong sign. All are lines of O, C, Si, Ge or As, so no metal's line was checked, and none was measured at a lone defect in a bulk crystal. They are of the same bond at a surface, at an interface or in a film, where its strain, screening and charge differ. Our shift was too large in 13 of the 14 where our defect was charged (mostly O–H), and too small in 15 of the 22 where it was neutral. On 6 shifts between two forms of a guest, mostly in heavily doped or implanted samples, r²SCAN's mean miss was 2.55 eV (89%), with every sign right. Most of that miss is from two shifts in SiO₂ between forms of opposite charge, which it made about 2.5 times too large.", "known_error": "In our tests in r²SCAN, a cell about twice as large moved 35 shifts at 16 charged defects by a mean 0.02 eV (1.5% of their mean size) and at most 0.08, and 12 shifts at 6 neutral ones by a mean 0.04 eV (6%) and at most 0.15, at a deep defect in silicon. A cutoff of 600 eV with harder PAW files for the light elements moved 20 shifts by a mean 0.01 eV (0.7%). Like atoms' core levels in the perfect cells differ by up to 0.04 eV, and mostly by under 0.01, so a shift of under 0.1 eV means little. Searching 61 defects again, with three times the random moves, found a lower state at 7 of their 183 stable charges (4%).", "lines": [{"line": "C 1s", "atom": "C1", "which": "the defect's own C", "neighbours_in_r²SCAN": "3 N at 1.48 to 1.51 Å and 1 Si at 1.94 Å", "Bader_charge_in_r²SCAN_e": 0.53, "against": "the line of C_Si(0) in the same crystal", "shift_eV": {"r²SCAN": -4.64, "HSE06": -4.78, "PBEsol": -4.4}, "agreement_between_methods": "The three methods agree on the sign. They span 0.38 eV, or 8% of their mean size.", "parts_in_r²SCAN_eV": {"initial_state": -4.57, "screening": -0.07}, "alignment_and_images_included_in_r²SCAN_eV": -0.83, "reference_sites_in_r²SCAN": [{"neighbours": "4 N at 1.52 to 1.54 Å", "Bader_charge_e": 1.19}]}, {"line": "Ge 2p", "atom": "Ge2", "which": "the defect's own Ge", "neighbours_in_r²SCAN": "4 N at 1.82 to 1.88 Å", "Bader_charge_in_r²SCAN_e": 2.11, "against": "the line of Ge_Si(0) in the same crystal", "shift_eV": {"r²SCAN": -1.19, "HSE06": -1.08, "PBEsol": -1.18}, "agreement_between_methods": "The three methods agree on the sign. They span 0.11 eV, or 10% of their mean size.", "parts_in_r²SCAN_eV": {"initial_state": -0.92, "screening": -0.27}, "alignment_and_images_included_in_r²SCAN_eV": -0.89, "reference_sites_in_r²SCAN": [{"neighbours": "4 N at 1.82 Å", "Bader_charge_e": 2.19}]}, {"line": "N 1s", "atom": "N3", "which": "the N whose bonds the defect changes most, or one of several such, which is on or near a site of its own, 1.5 Å from the nearest part of the defect", "neighbours_in_r²SCAN": "1 C at 1.48 Å, 1 Si at 1.72 Å and 1 Ge at 1.86 Å", "Bader_charge_in_r²SCAN_e": -1.69, "against": "the line of N on the same kind of site in the perfect crystal", "shift_eV": {"r²SCAN": -0.83, "HSE06": -0.8, "PBEsol": -0.76}, "shift_from_the_mean_line_of_all_its_sites_eV": {"r²SCAN": -0.72, "HSE06": -0.7, "PBEsol": -0.66}, "agreement_between_methods": "The three methods agree on the sign. They span 0.07 eV, or 9% of their mean size.", "parts_in_r²SCAN_eV": {"initial_state": -0.47, "screening": -0.36}, "alignment_and_images_included_in_r²SCAN_eV": -0.91, "reference_sites_in_r²SCAN": [{"is_this_atom's": true, "share": 0.75, "neighbours": "3 Si at 1.73 to 1.74 Å", "Bader_charge_e": -2.33, "shift_from_the_mean_eV": 0.1}, {"share": 0.25, "neighbours": "3 Si at 1.73 Å", "Bader_charge_e": -2.33, "shift_from_the_mean_eV": -0.3}]}], "structure_in_r²SCAN": {"shape": "One C lies 0.93 Å from a 4-fold site of Si, with 3 N at 1.48 to 1.51 Å and 1 Si at 1.94 Å. One Ge lies on a 4-fold site of Si, with 4 N at 1.82 to 1.88 Å. Those two atoms are 3.16 Å apart.", "largest_force_eV_per_Å": 0.03, "triplet_above_the_closed_shell_at_this_structure_and_k_point_eV": 3.26, "nearest_and_most_shifted_atoms": {"columns": "atom, x, y and z (Å from the defect's middle), Bader charge (e), and initial-state shift (eV; C 1s, Ge 2p, N 1s and Si 2p) from its own site in the perfect crystal, or for one of the defect's own atoms from its reference", "rows": ["C1 1.035 0.465 1.096 +0.53 -4.57", "Ge2 -1.035 -0.465 -1.096 +2.11 -0.92", "N3 -0.220 -0.064 0.527 -1.69 -0.47", "N4 2.267 -0.088 0.432 -1.92 -0.45", "N5 1.071 1.854 1.678 -1.91 -1.16", "N6 -0.315 -0.072 -2.721 -2.10 -1.00", "N7 -2.800 0.157 -1.143 -2.13 -0.70", "N8 -1.392 -2.313 -1.129 -2.12 -0.71", "Si9 1.009 0.774 3.014 +3.09 -1.64", "Si10 -1.200 -0.619 1.822 +3.10 -1.19", "Si11 2.145 -1.811 0.320 +3.09 -0.81", "N12 2.445 -0.176 3.298 -2.33 -1.18", "N13 -0.455 -0.132 3.283 -2.34 -1.30", "N14 1.035 1.955 -1.319 -2.24 -3.30", "Si15 3.863 0.577 0.320 +3.10 -0.74", "N16 1.374 -2.381 1.773 -2.33 -0.81", "Si17 1.053 0.997 -2.627 +3.11 -2.02", "N18 0.988 1.804 4.586 -2.31 -1.19", "Si19 0.798 3.560 -1.222 +3.10 -1.83"]}, "references": {"C_Si(0)": "One C lies on a 4-fold site of Si, with 4 N at 1.52 to 1.54 Å.", "Ge_Si(0)": "One Ge lies on a 4-fold site of Si, with 4 N at 1.82 Å."}, "primitive_cell_Å": ["0.0000 0.0000 -2.9061", "3.8027 -6.5865 0.0000", "-7.6055 0.0000 0.0000"], "supercell_matrix": [[0, 2, 1], [0, 1, -1], [-4, -1, 0]], "nearest_image_Å": 13.2}, "run_times": ["r²SCAN relaxation in VASP, with core levels and a triplet's single point, 3 runs (168 atoms): 635 to 955 s each on 16 vCPUs (AMD EPYC, Intel Xeon).", "r²SCAN relaxation of the perfect cell in VASP, with core levels (168 atoms): 312 s on 16 vCPUs (AMD EPYC).", "r²SCAN single point in VASP, and its Bader charges in critic2, 4 runs (168 atoms): 360 to 428 s each on 16 vCPUs (AMD EPYC).", "r²SCAN single points without a core hole and with each, in VASP, from a semilocal warm-up, 4 runs (168 atoms): 261 to 1,093 s each on 16 vCPUs (AMD EPYC, Intel Xeon).", "HSE06 single point without a core hole, in VASP, from a semilocal warm-up, 4 runs (168 atoms): 697 to 1,018 s each on 16 vCPUs (AMD EPYC, Intel Xeon).", "HSE06 single point with a core hole, in VASP, from a semilocal warm-up, 7 runs (168 atoms): 567 to 1,363 s each on 16 vCPUs (AMD EPYC, Intel Xeon).", "PBEsol single points without a core hole and with each, in VASP, from a semilocal warm-up, 4 runs (168 atoms): 326 to 594 s each on 16 vCPUs (AMD EPYC).", "PBEsol single point without a core hole, in VASP, from a semilocal warm-up (168 atoms): 283 s on 16 vCPUs (AMD EPYC)."]}